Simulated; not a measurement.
{"formula": "Sr7CaN3", "space_group": "P3m1", "property": "relaxed structure and formation energy", "method": {"name": "r²SCAN+rVV10", "program": "dft", "known_error": "On layered crystals in our tests, it missed measured formation enthalpies by 0.08 eV per atom and volumes by 1.9% on average. Its competing phases and elements may have used any of our builds. Put on one zero, their energies agreed within 0.13 meV per atom in nine of ten, but about one magnetic run in fifty ended in another state."}, "notes": ["A learned potential took the relaxation's first steps, and DFT finished it. No distortion of lower symmetry was looked for, except any that an order of spins or orbitals brings, so the crystal may be unstable against one.", "The hull is built from a list of measured and predicted phases of these elements, in the same method. Most of those were relaxed by a learned potential and then loosely by DFT, which in a few left the potential's cell as it was.", "The states at the Fermi level are averaged over about 0.1 eV.", "A label such as Sr1 counts that element's sites, in the structure's order.", "The formation energy is relative to fcc Sr (ferromagnetic in r²SCAN+rVV10, unlike the real metal; the moments lower that metal by about 8 meV per Sr atom), fcc Ca and N₂ molecules.", "Our list of phases has no other structure of this formula, so none was compared."], "caution": "Some of these results are doubtful; see the notes after them.", "structure": {"cell": {"a": 7.711, "c": 6.765}, "sites": [["Sr", "1a", 0, 0, 0], ["Sr", "3d", 0.4893, 0.5107, 0.0107], ["Sr", "3d", 0.8433, 0.1567, 0.5799], ["Ca", "1b", "1/3", "2/3", 0.6117], ["N", "3d", 0.1699, 0.8301, 0.7936]], "relaxed_in": "r²SCAN+rVV10", "before_relaxation": {"source": "a calculated one from the Alexandria database", "space_group": "P3m1", "cell": {"a": 7.77, "c": 6.824}, "sites": [["Sr", "1a", 0, 0, 0], ["Sr", "3d", 0.4901, 0.5099, 0.0092], ["Sr", "3d", 0.8423, 0.1577, 0.581], ["Ca", "1b", "1/3", "2/3", 0.6121], ["N", "3d", 0.1699, 0.8301, 0.7934]]}}, "values": {"formation_energy_eV_per_atom": -0.581, "energy_above_hull_meV_per_atom": 40, "cohesive_energy_eV_per_atom": 3.33, "band_gap_eV": 0.0, "states_at_fermi_level_per_eV_per_atom": 0.28, "unenhanced_sommerfeld_coefficient_mJ_per_K2_per_mol_of_atoms": 0.66, "density_g_per_cm3": 3.31, "volume_Å3_per_atom": 31.67, "magnetic_order": "ferromagnetic", "kind_of_order_is_decided_in_this_method": false, "net_moment_μB_per_formula_unit": 0.54, "dimensions_of_bonding": 2, "is_polar": true, "nearest_neighbours_Å": {"Ca–N": 2.51, "Sr–N": 2.59}, "neighbours": {"Sr1": "3 N at 2.66 Å [SrN₃, with angles of 95°]", "Sr2": "2 N at 2.59 Å (94° apart)", "Sr3": "2 N at 2.62 Å (97° apart)", "Ca": "3 N at 2.51 Å [CaN₃, with angles of 98°]", "N": "1 Ca at 2.51 Å and 5 Sr (2 at 2.59, 2 at 2.62 and 1 at 2.66 Å) [NCaSr₅ octahedron, angles 84 to 98°]"}, "shortest_distances_of_other_pairs_Å": {"Sr–Ca": 3.41, "Sr–Sr": 3.53}, "lowest_mixture_of_other_formulas": [{"formula": "Sr2N", "space_group": "R-3m", "share_of_atoms": 0.682, "formation_energy_eV_per_atom": -0.724, "structure_is_from": "the Materials Project"}, {"formula": "Sr", "share_of_atoms": 0.182}, {"formula": "Ca2N", "space_group": "R-3m", "share_of_atoms": 0.136, "formation_energy_eV_per_atom": -0.931, "structure_is_from": "the Materials Project"}], "energy_above_that_mixture_meV_per_atom": 40}, "notes_on_the_results": {"notes": ["Through its 3 N, Sr1 shares edges with 3 Sr, and corners with 6 Sr (Sr–N–Sr 94°) and 3 Ca. Through its 2 N, Sr2 shares an edge with 1 Ca, and corners with 8 Sr (Sr–N–Sr 88 to 178°). Through its 2 N, Sr3 shares an edge with 1 Sr, and corners with 6 Sr (Sr–N–Sr 87 to 178°) and 2 Ca. Through its 3 N, Ca shares edges with 3 Sr, and corners with 9 Sr.", "The strongest bonds, judged by their lengths, form layers, and the shortest contact between those is Sr–Sr at 4.45 Å.", "The relaxed crystal is itself among the listed phases, one from Alexandria.", "The magnetic order is undecided, since no order with opposed spins was tried. DFT often gives a metal weak moments that the real one lacks, so this one's may not be real.", "The Sr–Sr contact of 4.45 Å isn't counted as a bond, but is at most 5% longer than the bonds in Sr metal, so the crystal's bonding may well be three-dimensional after all."]}, "run_times": {"relaxation_and_ground_state": ["The learned potential PET-MAD, first guess at the structure, which DFT may not use (11 atoms): 9 s on 4 vCPUs (Intel Xeon).", "r²SCAN+rVV10 single point, 2 runs (11 atoms): 20 s (150 k-points, light settings) and 56 s (36 k-points, spin-polarised) on 4 vCPUs (AMD EPYC).", "r²SCAN+rVV10 single point, 2 runs (11 atoms, 150 k-points, spin-polarised, light settings): 17 to 18 s each on 16 vCPUs (AMD EPYC).", "r²SCAN+rVV10 relaxation, 4 runs (11 atoms): from 12 s (150 k-points, 6 steps) to 59 s (384 k-points, spin-polarised, 4 steps) on 16 vCPUs (AMD EPYC), summing to 2.0 min.", "r²SCAN+rVV10 single point with band energies (11 atoms, 384 k-points, bands at 102 k-points, spin-polarised): 94 s on 16 vCPUs (AMD EPYC).", "Together these used 73 vCPU-minutes."]}}